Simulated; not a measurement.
{"formula": "Y2Co15Ni2", "space_group": "R-3m", "property": "Bader charges", "method": {"name": "r²SCAN, with Bader's analysis of the density", "program": "our DFT code", "known_error": "In our tests on over 100 crystals, our DFT code's and VASP's mean charges of an element differed by 0.01 e in the median, and by about 0.3 e at most, in perchlorates, where our DFT code's match a calculation with all the electrons."}, "notes": ["Sites are numbered by element in the order of the structure's list, and are given only where an element's atoms differ by 0.05 e or more.", "A Bader charge is not an oxidation state: in a salt it's usually smaller, and in an alloy it also counts how the atoms share the space.", "Our own script averages the atoms' charges, and gives any maximum of the density on a bond between two like atoms of a non-metal or metalloid to those atoms.", "Electrons between the atoms, as in an electride, count as an atom's unless the density has a maximum there.", "The remaining notes are on the crystal's structure and ground state.", "r²SCAN puts the magnetic metals Cr, Fe and Co too low in energy beside many of their compounds, so one that has been made can seem unstable, most of all where that element is among its competing phases.", "r²SCAN can give a metal moments that are too large, or that the real one lacks, and can choose the wrong order."], "structure": {"cell": {"a": 8.292, "c": 12.045}, "sites": [["Y", "6c", 0, 0, 0.3379], ["Co", "9d", 0.5, 0, 0.5], ["Co", "18f", 0.2863, 0, 0], ["Co", "18h", 0.1664, 0.8336, 0.1773], ["Ni", "6c", 0, 0, 0.0988]], "relaxed_in": "r²SCAN", "starting_structure": "a calculated one from the Alexandria database"}, "values": {"mean_charges_e": {"Y": 1.71, "Co": -0.2, "Ni": -0.21}, "charges_of_unlike_sites_e": {"Co1": -0.17, "Co2": -0.17, "Co3": -0.25}, "mean_basin_volumes_Å3": {"Y": 14.0, "Co": 12.5, "Ni": 11.9}}, "ground_state": {"method": "r²SCAN", "program": "our DFT code", "energy_above_hull_meV_per_atom": 24, "magnetic_order": "ferromagnetic"}, "run_times": {"this_property": ["Our DFT code, r²SCAN single point with Bader charges (19 atoms, 400 k-points, spin-polarised): 2.2 min on 16 vCPUs (Intel Xeon)."]}}